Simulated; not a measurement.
{"formula": "VGe2", "space_group": "I4/mcm", "property": "orbital make-up of the electronic states", "method": {"name": "r²SCAN, with Löwdin's projections of the states", "program": "our DFT code", "known_error": "In our tests on 61 crystals, our DFT code and VASP agreed within 0.05 eV on a centre and 1 point on a share nine times in ten, but another choice of orbitals often changes a share by 10 to 60% of itself, and typically moves a centre by 0.1 eV, or by 0.3 for an early metal's d and 0.7 for a metal's p."}, "notes": ["Our DFT code projects the states on free atoms' orbitals, made orthogonal by Löwdin's method, and our own script averages over energy, so counts and shares are approximate.", "A shell's centre is the mean energy of the middle 80% of its filled states, over all its element's atoms, and its marks are the means around their 10% and 90% points. Its count includes its share of the bonds, so a formally empty shell has one too.", "Energies are from the Fermi level, and states are counted down to −17 eV. A shell may have gaps between its marks, so its centre is a mean and needn't be a level. Weight in a distant band can pull a mark far out, and the centre too.", "Densities of states are of both spins, and are converged to about 5%, except beside narrow peaks and in dips. Those at the Fermi level are averaged over about 0.1 eV, so beside a steep edge they take in its tail.", "The rest of the states lies in shells that aren't named, such as most elements' outer s, or in no orbital, as between the atoms. Most metals' empty p shells aren't projected on, so their neighbours' counts and shares take in part of that weight."], "caution": "The crystal's structure or ground state is in some doubt; see the notes after the results.", "structure": {"cell": {"a": 6.149, "c": 5.068}, "sites": [["V", "4a", 0, 0, 0.25], ["Ge", "8h", 0.1573, 0.6573, 0]], "relaxed_in": "r²SCAN", "starting_structure": "a calculated one from the Alexandria database"}, "values": {"filled_shells": {"V 3d": {"electrons_per_atom": 4.0, "centre_eV": -1.65, "lower_mark_eV": -4.7, "upper_mark_eV": -0.4}, "Ge 4s": {"electrons_per_atom": 1.5, "centre_eV": -8.04, "lower_mark_eV": -11.1, "upper_mark_eV": -3.4}, "Ge 4p": {"electrons_per_atom": 2.6, "centre_eV": -3.15, "lower_mark_eV": -8.6, "upper_mark_eV": -0.7}}, "states_at_the_fermi_level_per_eV_per_atom": 0.52, "mean_states_per_eV_per_atom_in_ranges_from_the_fermi_level": {"−1.5 to 0 eV": 0.82, "−0.3 to 0 eV": 0.55, "0 to 0.3 eV": 0.43, "0 to 1.5 eV": 0.44}, "shares_at_the_fermi_level_percent": {"V 3d": 58, "Ge 4p": 35, "Ge 4s": 4, "the rest": 3}, "states_at_the_fermi_level_per_eV_per_atom_of_its_element": {"V 3d": 0.9, "Ge 4s": 0.033, "Ge 4p": 0.27}}, "ground_state": {"method": "r²SCAN", "program": "our DFT code", "energy_above_hull_meV_per_atom": 157, "magnetic_order": "antiferromagnetic"}, "notes_on_the_results": {"notes": ["Within 1.5 eV of the Fermi level the density of states, per eV and atom and averaged over about 0.1 eV, is highest (1.08) at −1.20 eV. It stays above half of that from −2.03 to −0.12 eV, which reaches beyond those 1.5 eV. Within 1.5 eV of the Fermi level it is lowest (0.24) at +0.75 eV.", "The remaining notes are on the crystal's structure and ground state.", "Another structure of this formula, one from the Materials Project in space group P6_222, lies 62 meV per atom below the crystal.", "Only some starts reach its moments, and DFT often gives such a metal moments that the real one lacks, so this one's may not be real."]}, "run_times": {"this_property": ["Our DFT code, r²SCAN single point with density of states (12 atoms, 252 k-points, 1,573-point k-mesh for the density of states, spin-polarised): 43 s on 16 vCPUs (AMD EPYC)."]}}